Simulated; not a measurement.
{"stack_from_the_bottom_up": "Ru(0001) | NiSi(010)", "subject": "The electrical resistance and the adhesion of a clean, sharp join of two conductors, as at the floor of a via in a chip's wiring.", "series": ["Sharp joins with Ru(0001) (what changes is the other conductor, and with it the match of the lattices)", "Sharp joins with NiSi(010) (what changes is the other conductor, and with it the match of the lattices)"], "method": {"structure": "Plane-wave PAW r²SCAN in our DFT code, at 0 K, with a smooth cutoff centred on 480 eV and no spin–orbit coupling. The slab has 151 atoms and 84 Å², with vacuum beyond it and a dipole correction. Its crystals share one plane lattice, at which each bulk was relaxed along the normal. Each lead's outer planes keep that bulk's spacing, and the upper ones move as one block. The rest was relaxed with 10 k-points in the plane and 0.2 eV of Gaussian smearing, without spin.", "search": "The learned potentials PET-MAD-XS and PET-MAD proposed forms, in 1,080 relaxations and short anneals. Those varied each crystal's translation and twin, and the number of each lead's atoms at its face (by whole formula units), which come from or go to its bulk. The first, independent searches ended 0.00 and 0.04 J/m² over PET-MAD's lowest, and others went on from their forms, so a lower one may well exist. r²SCAN relaxed 6 forms, and the lowest that kept both leads' crystals whole is given. The faces, their terminations and orientation, and the repeat were chosen, and not searched. The interfaces were kept sharp, so mixing and reaction weren't tried.", "resistance": "Landauer transmission at zero bias between two semi-infinite perfect crystals, from plane-wave PAW DFT in our DFT code, in r²SCAN, PBEsol and LAK (the meta-GGA of Lebeda, Aschebrock and Kümmel), all on one structure. The junction's potential comes from a slab of 288 atoms, with about 15 Å or more of each crystal, k-points that span 38 Å or more, a Gaussian smearing of 0.1 eV and no search for lower electronic states. Each crystal's potential comes from a bulk run of its own. The plane waves fade out smoothly around 480 eV in r²SCAN, 360 eV in PBEsol and 570 eV in LAK. The conductance per area, G, is averaged over the electrons' energies at 300 K, with the atoms at rest, and is summed over 58 inequivalent k-points in r²SCAN, on a fixed mesh of 14×8. With G₁ and G₂ the perfect crystals' ballistic conductances, the specific resistance is 1/G − (1/G₁ + 1/G₂)/2, a formula that takes the arriving electrons' directions to be randomised. 1 fΩ m² is 10⁻¹⁵ Ω m².", "adhesion": "The work of adhesion parts two materials. A bare lead is left with a perfect, pure face, for which any atoms come from or go to its bulk. Each half keeps the stack's plane lattice, and was shaken and relaxed by r²SCAN, with no search for reconstructions. The energies are single points with 22 k-points and 0.15 eV of smearing, extrapolated to none, each with a search for lower electronic states, which tries other magnetic orders in r²SCAN only. PBEsol and RPBE use r²SCAN's structures, scaled evenly to their own mean volume of the two leads."}, "checks_and_errors": {"resistance": "This method missed its lab check. On sharp joins of 27 pairs of elemental metals, the main method differed from the resistances measured in cold, mostly sputtered multilayers by a factor of 1.8 on average, with 16 too high, and several off by over threefold. A magnet counted by a quarter of the sum of its two spins' resistances. Without the 4 pairs that mix most in those samples the mean factor was 1.6. Where two pairs' measurements differ by over 75%, it ordered them rightly 83% of the time. Through a layer of h-BN it was many orders of magnitude under the one measurement, whose transferred sheet may not have been in clean contact. We found no usable measurement for a conducting liner, a residue or a compound's join. As a second code, SIESTA with TBtrans repeated 88 of our smaller junctions in PBEsol, on the same structures and by the same formula. Of those, 53 had a liner or residue, and 81 were drawn at random. It gave no result on 2 more. It hadn't finished 2 more. Our DFT code's whole resistance differed from SIESTA's by a median 1.9%, and by at most 17%.", "adhesion": "Works of adhesion missed our lab check, on 12 similar pairs, nearly all with Cu. Clean cells at 0 K differed from the measurements, most of which were made hot, by 99% of their size on average (10 too high).", "our_tests_of_these_stacks": "In 12 stacks, longer leads with refined k-points moved the resistance by under 4%, but by 9% through graphene. In eight, denser k-points moved the work by under 1%. Relaxing 4 Å more of each lead moved the work by up to 3%, and the resistance by up to 4% in six joins and by 5, 9 and 21% through three crystalline films. In 12 joins drawn at random, a search of twice the effort from another seed found a form over 0.01 J/m² lower once, by 0.02 J/m². Another orientation can change both values far more. ", "limits": "A real join is often rough, mixed or contaminated. A small repeat has no widely spaced misfit dislocations, and fixes the crystals' orientation and strain."}, "layers_in_r²SCAN": {"lower Ru": {"crystal": "hcp", "surface_cells": 13, "principal_strains_in_the_plane_percent": [2.8, -0.9], "strain_along_the_normal_percent": -0.5}, "upper NiSi": {"crystal": "MnP type", "axes_of_its_indices_A": [5.1, 3.3, 5.6], "surface_cells": 3, "principal_strains_in_the_plane_percent": [0.9, -2.7], "strain_along_the_normal_percent": 1.3, "least_angle_between_its_closest_rows_and_those_of_the_crystal_below_deg": 3}, "atoms_added_to_the_lower_and_the_upper_lead's_perfect_face": [0, 2]}, "resistance": {"by_method": {"r²SCAN": {"specific_resistance_fOhm_m2": 1.71, "conductance_per_fOhm_m2": 0.3428, "perfect_crystal's_ballistic_conductance_per_fOhm_m2": {"lower Ru": 1.68, "upper NiSi": 0.549}, "percent_of_channels_reflected": {"lower Ru": 79.6, "upper NiSi": 37.5}, "percent_that_must_reflect_for_want_of_a_channel_at_the_same_wavevector_of_this_cell": {"lower Ru": 67.0, "upper NiSi": 0.0}, "change_in_the_resistance_on_every_other_k_point_percent": -0.3}, "PBEsol": {"specific_resistance_fOhm_m2": 1.67, "conductance_per_fOhm_m2": 0.3488, "perfect_crystal's_ballistic_conductance_per_fOhm_m2": {"lower Ru": 1.67, "upper NiSi": 0.559}, "percent_of_channels_reflected": {"lower Ru": 79.1, "upper NiSi": 37.6}, "percent_that_must_reflect_for_want_of_a_channel_at_the_same_wavevector_of_this_cell": {"lower Ru": 66.0, "upper NiSi": 0.0}, "change_in_the_resistance_on_every_other_k_point_percent": 0.2}, "LAK": {"specific_resistance_fOhm_m2": 1.73, "conductance_per_fOhm_m2": 0.3398, "perfect_crystal's_ballistic_conductance_per_fOhm_m2": {"lower Ru": 1.69, "upper NiSi": 0.543}, "percent_of_channels_reflected": {"lower Ru": 79.9, "upper NiSi": 37.5}, "percent_that_must_reflect_for_want_of_a_channel_at_the_same_wavevector_of_this_cell": {"lower Ru": 68.0, "upper NiSi": 0.0}, "change_in_the_resistance_on_every_other_k_point_percent": 0.0}}, "range_across_methods_as_percent_of_their_mean": 3.1, "what_it_adds_to_a_via_of_10_by_10_nm_in_r²SCAN_ohm": 17.1, "specific_resistance_if_the_join_scattered_every_electron_at_random_from_r²SCAN's_leads_fOhm_m2": 1.21}, "adhesion": {"lower Ru | upper NiSi": {"work_of_adhesion_J_m2": {"r²SCAN": 4.29, "PBEsol": 4.57, "RPBE": 3.56}, "work_functions_of_the_parted_faces_in_r²SCAN_eV": {"lower half": 4.92, "upper half": 4.88}}}, "other_low_forms": [{"r²SCAN_energy_over_the_given_form_J_m2": 0.027, "r²SCAN_specific_resistance_fOhm_m2": 1.92}], "with_copper_for_comparison": {"Cu(111) | Ru(0001)": {"specific_resistance_fOhm_m2": {"r²SCAN": 1.05, "PBEsol": 1.06, "LAK": 1.04}, "work_of_adhesion_J_m2": {"r²SCAN": 3.33, "PBEsol": 3.56, "RPBE": 2.57}}, "Cu(111) | NiSi(010)": {"specific_resistance_fOhm_m2": {"r²SCAN": 0.787, "PBEsol": 0.759, "LAK": 0.808}, "work_of_adhesion_J_m2": {"r²SCAN": 2.72, "PBEsol": 2.91, "RPBE": 2.0}}}, "bonds_and_charges_in_r²SCAN": {"lower Ru | upper NiSi": {"spacing_of_the_two_first_layers_A": 2.07, "their_ranges_of_heights_A": [0.28, 0.47], "pairs_of_the_two_materials": {"Ru-Si": {"shortest_A": 2.34, "within_3.07_A": {"per_nm2": 23.8, "mean_A": 2.53}}, "Ru-Ni": {"shortest_A": 2.44, "within_3.3_A": {"per_nm2": 25.0, "mean_A": 2.71}}}, "atoms_at_the_interface": {"lower Ru": {"Ru": {"atoms": 13, "mean_bader_charge_e": -0.15}}, "upper NiSi": {"Ni": {"atoms": 7, "mean_bader_charge_e": -0.4}, "Si": {"atoms": 7, "mean_bader_charge_e": 0.57}}}}, "the leads' deeper relaxed planes": {"lower Ru": {"Ru": {"atoms": 26, "mean_bader_charge_e": 0.01}}, "upper NiSi": {"Ni": {"atoms": 18, "mean_bader_charge_e": -0.52}, "Si": {"atoms": 18, "mean_bader_charge_e": 0.55}}}, "net_bader_charge_e_per_nm2": {"lower Ru": -2.1, "upper NiSi": 2.1}}, "structure": {"about": "The relaxed slab. Its first 26 atoms and its next 36 are perfect crystal, which the lower and the upper lead continue.", "cell_A": [[7.3572, 0.0, 0.0], [2.681, 11.4025, 0.0], [0.0, 0.0, 35.0]], "atoms_A": [["Ru", -0.006, -0.003, 8.62], ["Ru", 6.838, 2.629, 8.62], ["Ru", 6.325, 5.26, 8.62], ["Ru", 5.812, 7.891, 8.62], ["Ru", 5.299, 10.523, 8.62], ["Ru", 2.105, 1.751, 8.62], ["Ru", 1.591, 4.383, 8.62], ["Ru", 8.435, 7.014, 8.62], ["Ru", 7.922, 9.645, 8.62], ["Ru", 4.728, 0.874, 8.62], ["Ru", 4.215, 3.506, 8.62], ["Ru", 3.702, 6.137, 8.62], ["Ru", 3.188, 8.768, 8.62], ["Ru", 3.732, 10.236, 6.5], ["Ru", 0.538, 1.465, 6.5], ["Ru", 7.382, 4.096, 6.5], ["Ru", 6.869, 6.727, 6.5], ["Ru", 6.356, 9.359, 6.5], ["Ru", 3.162, 0.588, 6.5], ["Ru", 2.648, 3.219, 6.5], ["Ru", 2.135, 5.85, 6.5], ["Ru", 8.979, 8.482, 6.5], ["Ru", 8.466, 11.113, 6.5], ["Ru", 5.272, 2.342, 6.5], ["Ru", 4.759, 4.973, 6.5], ["Ru", 4.245, 7.604, 6.5], ["Ni", 2.992, 4.072, 23.934], ["Ni", 6.338, 7.872, 23.934], ["Ni", 7.003, 0.271, 23.934], ["Ni", 0.83, 2.644, 23.934], ["Ni", 4.176, 6.445, 23.934], ["Ni", 7.522, 10.246, 23.934], ["Si", 4.838, 1.136, 23.934], ["Si", 8.184, 4.936, 23.934], ["Si", 4.173, 8.737, 23.934], ["Si", 1.866, 0.49, 23.934], ["Si", 5.212, 4.291, 23.934], ["Si", 8.558, 8.091, 23.934], ["Ni", 3.391, 0.327, 25.627], ["Ni", 6.737, 4.128, 25.627], ["Ni", 2.726, 7.929, 25.627], ["Ni", 3.911, 10.303, 25.627], ["Ni", 4.576, 2.701, 25.627], ["Ni", 7.922, 6.502, 25.627], ["Si", 2.356, 2.482, 25.627], ["Si", 5.702, 6.283, 25.627], ["Si", 9.048, 10.083, 25.627], ["Si", 6.741, 1.836, 25.627], ["Si", 2.729, 5.637, 25.627], ["Si", 6.075, 9.438, 25.627], ["Ni", 2.992, 4.072, 27.32], ["Ni", 6.338, 7.872, 27.32], ["Ni", 7.003, 0.271, 27.32], ["Ni", 0.83, 2.644, 27.32], ["Ni", 4.176, 6.445, 27.32], ["Ni", 7.522, 10.246, 27.32], ["Si", 4.838, 1.136, 27.32], ["Si", 8.184, 4.936, 27.32], ["Si", 4.173, 8.737, 27.32], ["Si", 1.866, 0.49, 27.32], ["Si", 5.212, 4.291, 27.32], ["Si", 8.558, 8.091, 27.32], ["Ru", 3.758, 10.28, 15.1], ["Ru", 0.533, 1.461, 14.924], ["Ru", 7.356, 4.072, 15.002], ["Ru", 6.891, 6.788, 14.881], ["Ru", 6.373, 9.318, 14.857], ["Ru", 3.164, 0.613, 14.977], ["Ru", 2.573, 3.21, 14.985], ["Ru", 2.206, 5.856, 15.142], ["Ru", 9.02, 8.525, 14.938], ["Ru", 8.467, 11.15, 14.927], ["Ru", 5.273, 2.35, 14.93], ["Ru", 4.708, 4.989, 15.042], ["Ru", 4.332, 7.603, 14.901], ["Ru", 2.682, 11.384, 12.837], ["Ru", 6.837, 2.632, 12.854], ["Ru", 6.317, 5.263, 12.869], ["Ru", 5.827, 7.88, 12.806], ["Ru", 5.288, 10.531, 12.853], ["Ru", 2.101, 1.754, 12.873], ["Ru", 1.586, 4.395, 12.924], ["Ru", 8.472, 7.003, 12.877], ["Ru", 7.931, 9.659, 12.834], ["Ru", 4.714, 0.876, 12.815], ["Ru", 4.181, 3.523, 12.9], ["Ru", 3.704, 6.137, 12.847], ["Ru", 3.222, 8.792, 12.868], ["Ru", 3.735, 10.238, 10.738], ["Ru", 0.538, 1.467, 10.739], ["Ru", 7.386, 4.102, 10.758], ["Ru", 6.888, 6.724, 10.728], ["Ru", 6.355, 9.362, 10.728], ["Ru", 3.159, 0.594, 10.736], ["Ru", 2.637, 3.224, 10.752], ["Ru", 2.135, 5.843, 10.753], ["Ru", 8.991, 8.479, 10.741], ["Ru", 8.473, 11.117, 10.728], ["Ru", 5.261, 2.356, 10.746], ["Ru", 4.753, 4.971, 10.754], ["Ru", 4.234, 7.605, 10.724], ["Ni", 3.218, 4.137, 17.265], ["Ni", 6.381, 7.989, 17.231], ["Ni", 6.943, 0.148, 17.19], ["Ni", 0.694, 2.672, 17.197], ["Ni", 4.066, 6.515, 17.189], ["Ni", 5.722, 10.343, 16.982], ["Si", 4.71, 1.013, 16.916], ["Si", 8.478, 4.846, 17.051], ["Si", 3.981, 8.779, 17.001], ["Si", 1.78, 0.741, 16.987], ["Si", 5.485, 3.562, 16.937], ["Si", 7.971, 9.732, 16.795], ["Ni", 3.352, 0.467, 18.85], ["Ni", 6.74, 4.08, 18.887], ["Ni", 2.748, 7.926, 18.852], ["Ni", 3.929, 10.329, 18.827], ["Ni", 4.599, 2.668, 18.872], ["Ni", 7.925, 6.457, 18.851], ["Si", 2.338, 2.576, 18.79], ["Si", 5.628, 6.346, 18.894], ["Si", 9.064, 10.04, 18.903], ["Si", 6.719, 1.754, 18.832], ["Si", 2.788, 5.635, 18.908], ["Si", 6.138, 9.502, 18.982], ["Ni", 2.987, 4.065, 20.59], ["Ni", 6.341, 7.863, 20.564], ["Ni", 7.008, 0.267, 20.566], ["Ni", 0.82, 2.636, 20.538], ["Ni", 4.174, 6.457, 20.614], ["Ni", 7.547, 10.249, 20.591], ["Si", 4.82, 1.126, 20.545], ["Si", 8.18, 4.922, 20.548], ["Si", 4.169, 8.768, 20.528], ["Si", 1.866, 0.517, 20.544], ["Si", 5.214, 4.284, 20.535], ["Si", 8.57, 8.062, 20.525], ["Ni", 3.394, 0.331, 22.252], ["Ni", 6.741, 4.128, 22.246], ["Ni", 2.732, 7.935, 22.241], ["Ni", 3.921, 10.31, 22.248], ["Ni", 4.578, 2.701, 22.239], ["Ni", 7.928, 6.507, 22.244], ["Si", 2.35, 2.474, 22.241], ["Si", 5.717, 6.268, 22.264], ["Si", 9.069, 10.068, 22.261], ["Si", 6.738, 1.837, 22.243], ["Si", 2.714, 5.637, 22.256], ["Si", 6.071, 9.44, 22.249], ["Ni", 6.386, 5.601, 16.946], ["Si", 8.774, 7.337, 16.933]]}, "run_times": ["r²SCAN relaxation of a bulk crystal, in our DFT code (2 atoms): 8 s on 8 vCPUs (AMD EPYC).", "r²SCAN relaxation of a bulk crystal, in our DFT code (8 atoms): 23 s on 16 vCPUs (AMD EPYC).", "r²SCAN relaxation of the bulk crystals on their common plane lattice, in our DFT code (8 atoms): 62 s on 16 vCPUs (AMD EPYC).", "search for the stack's forms with the learned potentials PET-MAD-XS and PET-MAD, 4 runs (151 to 153 atoms): 1,041 to 2,364 s each on 16 vCPUs (AMD EPYC).", "r²SCAN relaxation of the stack, in our DFT code, 6 runs (149 to 155 atoms): 27 to 55 s each on one H200.", "r²SCAN single point of a strained bulk crystal, in our DFT code (8 atoms): 105 s on 16 vCPUs (AMD EPYC).", "r²SCAN single point, in our DFT code, 4 runs (65 to 151 atoms): 30 to 83 s each on one H200.", "r²SCAN relaxation of one of the parted halves, in our DFT code, 2 runs (65 to 84 atoms): 10 s each on one H200.", "PBEsol relaxation of a bulk crystal, in our DFT code, 2 runs (2 to 8 atoms): 10 to 32 s each on 16 vCPUs (AMD EPYC).", "PBEsol single point, in our DFT code, 3 runs (65 to 151 atoms): 19 to 37 s each on one H200.", "RPBE relaxation of a bulk crystal, in our DFT code, 2 runs (2 to 8 atoms): 13 to 24 s each on 16 vCPUs (AMD EPYC).", "RPBE single point, in our DFT code, 3 runs (65 to 151 atoms): 17 to 40 s each on one H200.", "PBEsol single point of a strained bulk crystal, in our DFT code (8 atoms): 70 s on 16 vCPUs (AMD EPYC).", "RPBE single point of a strained bulk crystal, in our DFT code (8 atoms): 60 s on 16 vCPUs (AMD EPYC).", "r²SCAN transmission in our DFT code, 2 runs (288 atoms): 137 to 186 s each on one H200.", "PBEsol transmission in our DFT code (288 atoms): 112 s on one H200.", "LAK transmission in our DFT code (288 atoms): 287 s on one H200."]}